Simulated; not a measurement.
{"formula": "Rb3BAs2", "space_group": "C2/c", "property": "lattice thermal conductivity", "of": {"temperature_K": 600}, "method": {"name": "the phonons' Boltzmann equation with three-phonon, four-phonon and isotope scattering, and wave-like tunnelling between branches, on forces from r²SCAN+rVV10", "program": "The DFT code, phono3py 4.13 and FourPhonon 1.3, with our own scripts for the force constants", "known_error": "In our tests near 300 K, some in PBEsol, crystals that were too anharmonic for this method or had imaginary modes came out at 0.3 to 4 times the measured value."}, "notes": ["An element's sites are numbered in the order in which the structure lists them.", "Wavevectors q are in the reciprocal axes of the conventional cell.", "The remaining notes are on the crystal's structure and ground state.", "The gap in r²SCAN+rVV10 is typically 20 to 30% too narrow, by our tests."], "caution": "Some of these results are doubtful; see the notes after them.", "structure": {"cell": {"a": 9.693, "b": 9.356, "c": 9.621, "beta": 111.25}, "sites": [["Rb", "4e", 0, 0.1502, 0.25], ["Rb", "8f", 0.2058, 0.447, 0.9833], ["B", "4e", 0, 0.7833, 0.25], ["As", "8f", 0.126, 0.2201, 0.6421]], "relaxed_in": "r²SCAN+rVV10", "starting_structure": "a calculated one from the Materials Project"}, "values": {"conductivity_W_per_m_K": null}, "ground_state": {"method": "r²SCAN+rVV10", "program": "dft", "energy_above_hull_meV_per_atom": 0, "magnetic_order": "none"}, "notes_on_the_results": {"notes": ["The conductivity isn't settled, since in displacements as large as thermal motion's at 600 K the cubic forces are 33.4% of the harmonic ones, and we trust force constants of the lattice at rest only up to 30%. The fitted force constants give no imaginary phonon.", "The calculation gives its phonons a mean width of 11.7% of their frequencies, which is too wide for the method, whose limit is 8%. That width may be the method's error, since the crystal has stiff bonds, with phonons up to 1024 cm⁻¹, and where such bonds swing, as in a molecular ion, this method can overstate four-phonon scattering. Without four-phonon scattering, whose calculated rates are unsure once they are so high, the mean width would be 5.6%. The solution itself came to 0.36 W/(m K), as a mean over directions. That and the figures below may be far off, and count as no values. In our tests, crystals that were too anharmonic mostly came out at 0.4 to 0.9 times their measured conductivities, but CuI at 4 times. The force constants were fitted to the forces in 118 randomly displaced supercells, with Born charges found by perturbation theory with r²SCAN.", "By direction, the solution came to 0.41 W/(m K) along a, 0.29 along b and 0.41 along c, and its principal values are 0.29, 0.37 and 0.42. The lowest lies along b.", "The heat capacity is 1.18 MJ/(m³ K). In displacements as large as classical thermal motion's, the cubic forces are 33% of the harmonic ones. The strongest bonds set that figure, which says little of a loosely held atom. Over all the modes, most of which carry little heat, the phonons' widths are on average 11.7% of their frequencies, and would be 5.6% without four-phonon scattering. Four-phonon collisions make 28% of the scattering of those that carry the heat.", "Half of the heat is carried by phonons below 25 cm⁻¹, and nine tenths below 68, in a spectrum that reaches 1024 and whose widest gap runs from 360 to 993. Half is carried by free paths of over 5.2 nm, in modes that hold 0.78% of the heat capacity. Half is carried by phonons that are faster than 1.6 km/s, and half by those that live longer than 2.6 ps. These medians follow whichever modes still carry the heat, so more scattering can raise them.", "By frequency, in steps of 10 cm⁻¹ from zero, the shares of the heat are 9, 24, 24, 17, 6, 5, 5, 3 and 2%, with 4% above 90. By branch, counted from the lowest at each wavevector, the first 6 carry 19, 29, 25, 4, 2 and 1%, and the other 30 together 19%.", "These are the 8 modes with the largest shares of the heat on this mesh of 686 wavevectors, each with its number of equivalent wavevectors, its frequency, speed and lifetime, and their joint share: branch 1 at q = (0, 0, 1/7), ×2, 9 cm⁻¹, 2.1 km/s, 27 ps, 3.2%; branch 3 at q = (1/7, 0, −1/7), ×2, 20 cm⁻¹, 3.3 km/s, 9.7 ps, 2.9%; branch 2 at q = (1/7, 0, 0), ×2, 11 cm⁻¹, 2.0 km/s, 22 ps, 2.4%; branch 3 at q = (0, 1/7, 1/7), ×4, 22 cm⁻¹, 2.9 km/s, 5.1 ps, 2.0%; branch 3 at q = (0, 1/7, 0), ×2, 14 cm⁻¹, 2.8 km/s, 9.0 ps, 1.9%; branch 2 at q = (0, 1/7, 1/7), ×4, 11 cm⁻¹, 1.9 km/s, 11 ps, 1.8%; branch 3 at q = (1/7, 1/7, 0), ×4, 21 cm⁻¹, 2.8 km/s, 5.1 ps, 1.8%; branch 3 at q = (0, 0, 1/7), ×2, 16 cm⁻¹, 2.9 km/s, 7.8 ps, 1.8%. The modes nearest Γ also stand for the longer waves that the mesh misses, so their shares, and those of the lowest frequencies, depend on the mesh. The four-phonon rates are sampled at random, so the lifetime and share of a mode that is scattered mostly that way can be far off.", "It would be 27% higher without four-phonon scattering, the same with one isotope of each element, and the same by relaxation times, which treat every collision as resisting the flow. Tunnelling between modes gives 44% of it, or 0.16 W/(m K), which is left out of the shares of the heat above. Our own correction for the longest sound waves, which phono3py's mesh samples poorly, gives 8% of the conductivity. In grains of 100 nm, whose walls scatter every phonon, it is 0.34 W/(m K), or 94% as much. That includes 0.16 W/(m K) of tunnelling, which was calculated again with the walls' scattering added to the modes' widths. Of the heat in those grains, tunnelling aside, half is carried below 28 cm⁻¹ and nine tenths below 71, and the lowest three branches carry 70%. With tunnelling, the conductivity within such a grain is 0.38 W/(m K) along a, 0.27 along b and 0.38 along c. Tunnelling isn't calculated again for the mean values without four-phonon scattering and with one isotope of each element, but is held at 0.16 W/(m K).", "By the fitted force constants, the lowest optical mode at Γ is 45 cm⁻¹, with 72% of its kinetic energy on Rb (53% on Rb2 and 19% on Rb1) and 28% on As; and the lowest mode of the waves that double the cell, at q = (0, 0, 1/2), is 28 cm⁻¹, with 61% of its kinetic energy on Rb (36% on Rb2 and 25% on Rb1) and 37% on As. Under 40 cm⁻¹ the fit can be off by tens of cm⁻¹, and can hide a weak instability. A mode can be low because its atoms are heavy, so these shares needn't show which atom is held most loosely.", "At 600 K its phonons are strongly damped. Heat then also shifts their frequencies, which is left out, and can change the value by a third or more. The widths and the four-phonon share may be too high, and the conductivity too low, since the crystal has stiff bonds, with phonons up to 1024 cm⁻¹, and where such bonds swing, as in a molecular ion, this method can overstate four-phonon scattering.", "A separate calculation of its harmonic spectrum, by frozen waves, found no imaginary mode at its own wavevectors."]}, "run_times": {"this_property": ["Drawing of randomly displaced supercells: 1 s on 4 vCPUs (Intel Xeon).", "r²SCAN+rVV10 single point, 122 runs: from 9 s (48 atoms, 4 k-points) to 37 s (60 atoms, 12 k-points) on 16 vCPUs (AMD EPYC), summing to 31 min.", "r²SCAN DFPT permittivity and Born charges with their ground state (12 atoms, 45 k-points, further k-points of its own for the field's response): 32 s on 16 vCPUs (AMD EPYC).", "phono3py and FourPhonon, phonon Boltzmann transport with three-phonon scattering and randomly sampled four-phonon processes, after a fit of force constants to given forces (12 atoms, 686 three-phonon q-points): 5.7 min on 16 vCPUs (AMD EPYC).", "Together these used 10 vCPU-hours."]}}